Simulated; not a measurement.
{"formula": "LaOS", "space_group": "Cmce", "property": "large polarons", "method": {"name": "r²SCAN, by Fröhlich's model and Feynman's solution of it, from the band masses, the Born charges and the vibrations at Γ", "program": "dft", "known_error": "In our tests on six simple semiconductors and halides, the electrons' coupling lay within 20% of the value that follows from measurements in five (listed by Devreese, arXiv:cond-mat/0004497) and was half of it in CuCl (whose measured phonon we took from memory), and holes, edges of d or f bands and compounds of Pb, Bi or Po weren't tested."}, "notes": ["Masses are in electron masses, at the polar phonons' energy from each band edge, and α is the Fröhlich coupling. The model leaves out short-range forces, which can trap a carrier whatever its α.", "Here k is in the reciprocal vectors of the cell that is given.", "The remaining notes are on the crystal's structure and ground state.", "The gap in r²SCAN is typically 20 to 30% too narrow, by our tests."], "values": {"electron_frohlich_coupling": 2.32, "electron_polaron_binding_meV": 110, "electron_polaron_mass_m_e": 1.5, "hole_frohlich_coupling": 2.48, "hole_polaron_binding_meV": 118, "hole_polaron_mass_m_e": null, "mean_longitudinal_polar_phonon_meV": 46}, "structure": {"cell": {"a": 13.269, "b": 5.95, "c": 5.945}, "sites": [["La", "8d", 0.1612, 0, 0], ["O", "8e", 0.25, 0.2442, 0.25], ["S", "8f", 0, 0.1247, 0.625]], "relaxed_in": "r²SCAN", "starting_structure": "a measured one from the Crystallography Open Database"}, "ground_state": {"method": "r²SCAN", "program": "dft", "energy_above_hull_meV_per_atom": 0, "magnetic_order": "none"}, "notes_on_the_results": {"notes": ["ε∞ is 5.33 and ε₀ is 15.3, and 1/ε∞ − 1/ε₀, as a mean over directions, is 0.122. The longitudinal polar modes that screen most lie between 25 and 61 meV.", "Electrons, at a point near k = (1, 0.25, 0.26): the conductivity mass is 0.71, and α uses ⟨√m⟩² = 1.1. Summed over the polar modes, α is 2.32, and with a mean phonon of 46 meV the length √(ħ/2mω) is 8.5 Å. The polaron is bound by 110 meV, and its mass is 1.5. With the band's anisotropy, the coupling adds to the polaron's mass, to first order, as α = 3.61 would in a round band. By direction and band, the masses run from about 0.26 to 5.7 or more, so one mass stands for them only roughly.", "Holes, at the zone-boundary point k = (1, 0, 0): the conductivity mass is 0.89, and α uses ⟨√m⟩² = 1.3. Summed over the polar modes, α is 2.48, and with a mean phonon of 46 meV the length √(ħ/2mω) is 8.0 Å. The polaron is bound by 118 meV, and its mass is 1.8. With the band's anisotropy, the coupling adds to the polaron's mass, to first order, as α = 3.36 would in a round band. By direction and band, the masses run from about 0.62 to 42 or more, so one mass stands for them only roughly. The band is no ellipsoid, and by a rough estimate its warping could change the polaron's mass by over a fifth. So the polaron's mass counts as no value.", "Each band within 0.12 eV of an edge is calculated out to 0.4 Å⁻¹ from it, and interpolated smoothly between the calculated directions. The conductivity mass is from the carriers' mean squared speed in those bands, by Boltzmann's weights. Their kT is set to two fifths of the phonons' energy, so that a parabolic band's current would be carried at that energy.", "For the coupling and the range of masses, a band is taken as a parabola in each direction, which understates α and the polaron's mass where it flattens further out. Where it doesn't reach the phonons' energy, the parabola is fitted where it comes nearest to that, and is rough. In the coupling, a split-off band counts by its Boltzmann factor at 300 K, or is left out if it's over 0.04 eV away and flat in some direction. A polaron's mass is the conductivity mass times the factor that Feynman's whole solution gives for the ellipsoid that best fits its band."]}, "run_times": {"this_property": ["r²SCAN DFPT Γ-point phonons, permittivity and Born charges with their ground state (12 atoms, 64 k-points, 256-point k-mesh for the field's response in a reduced basis): 2.2 min on 16 vCPUs (AMD EPYC).", "r²SCAN single point with band energies (12 atoms, 36 k-points, bands at 203 k-points): 10 s on 16 vCPUs (AMD EPYC).", "r²SCAN single point with band energies, 2 runs (12 atoms, 36 k-points): 9 s (bands at 56 k-points) and 2.6 min (bands at 373 k-points) on 4 vCPUs.", "Together these used 49 vCPU-minutes."]}}